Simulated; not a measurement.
{"series": "The hops that limit the travel of guests with a vacancy of P in zinc-blende InP, at the charge +1", "what_changes": "the guest", "about": "These values are gathered from the members' own records, and the series may have further members that aren't given here. A pair of members is compared in the methods that have both. The methods disagree on it if two put it in opposite orders, each by more than any stated margin, and it's otherwise too close to tell if one is within that margin. Signs are counted likewise. A percentage is null where the mean size is within the margin. Agreement between methods doesn't show that they're right.", "quantities": [{"quantity": "the migration volume, in Å³", "methods_and_checks": ["Plane-wave PAW DFT, from supercells' stresses, with each method on its own lattice. This kind missed its check against measurements. The main methods missed five measured migration volumes, all small, by 93% of their mean size on average. Only one was in a host with a gap, germanium, where r²SCAN has the right sign but over twice the size. No saddle's anisotropy was checked. A migration volume can depend on the supercell's size, mostly in oxides and Ge. In r²SCAN a larger supercell changed 13 of 77 migration volumes by over 10% and 0.5 Å³, with a median of 19% among those. Ten of them were among the 32 in oxides, and two among the five in Ge."], "members": [{"member": "As on a site of P paired with a vacancy of P", "note": "The atom that moves most is P.", "r²SCAN": 9.8, "HSE06": 9.6, "PBEsol": 8.5}, {"member": "N on a site of P paired with a vacancy of P", "note": "The atom that moves most is N.", "r²SCAN": 10.0, "HSE06": 11.2, "PBEsol": 7.3}], "agreement": {"margin": 0.7, "all methods": {"on_each_member's_sign": {"agree": 2, "disagree": 0}, "on_each_pair's_order": {"agree": 0, "disagree": 1}}, "HSE06 against r²SCAN": {"on_each_member's_sign": {"agree": 2, "disagree": 0}, "on_each_pair's_order": {"agree": 0, "disagree": 0, "too_close_to_tell": 1}, "mean_difference": 0.5, "mean_absolute_difference_as_percent_of_the_mean_size": 7.1, "mean_absolute_difference_in_changes_between_members_as_percent_of_their_mean_size": null}, "PBEsol against r²SCAN": {"on_each_member's_sign": {"agree": 2, "disagree": 0}, "on_each_pair's_order": {"agree": 0, "disagree": 0, "too_close_to_tell": 1}, "mean_difference": -2.0, "mean_absolute_difference_as_percent_of_the_mean_size": 20.2, "mean_absolute_difference_in_changes_between_members_as_percent_of_their_mean_size": null}}}]}